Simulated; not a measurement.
{"formula": "SrFePu2N4", "space_group": "Cmcm", "property": "altermagnetism and spin splitting", "method": {"name": "r²SCAN", "program": "dft", "known_error": "Its classing of a given order agreed with a second analysis for all 137 antiferromagnets in our tests, so it is as sure as the calculated order and structure."}, "notes": ["In the calculated order, spins are opposed in all of the Fe–Pu pairs at 2.91 Å and in none of the Pu–Pu pairs at 3.29 Å. The real crystal's pattern can be another.", "The values leave out spin–orbit coupling.", "The remaining notes are on the crystal's structure and ground state.", "A partly filled 5f shell has several states in r²SCAN, and a calculation can end in one that is up to 0.1 eV per atom above the lowest, with another gap and another ranking of the magnetic orders. In our tests, r²SCAN's volumes for metals with moments on plutonium ran from 6% too small to 10% too large.", "The moments on plutonium are the spins alone, without the orbital moment, which opposes the spin and is usually as large or larger. The real moments on plutonium, and their order, may be quite different, and in many such metals they vanish.", "DFT can miss strong correlation in the 5f bands of plutonium, so the real states at the Fermi level may be quite different.", "r²SCAN can give a metal moments that are too large, or that the real one lacks, and can choose the wrong order."], "caution": "The crystal's structure or ground state is in some doubt; see the notes after the results.", "values": {"is_altermagnet": false, "largest_spin_moment_within_a_sphere_μB": 3.64}, "structure": {"cell": {"a": 3.524, "b": 11.688, "c": 11.572}, "sites": [["Sr", "4c", 0, 0.1015, 0.25], ["Fe", "4c", 0, 0.8359, 0.25], ["Pu", "8f", 0, 0.3694, 0.0524], ["N", "4a", 0, 0, 0], ["N", "4c", 0, 0.4219, 0.25], ["N", "8f", 0, 0.2563, 0.6111]], "relaxed_in": "r²SCAN", "starting_structure": "a calculated one from the Alexandria database"}, "ground_state": {"method": "r²SCAN", "program": "dft", "energy_above_hull_meV_per_atom": 1, "magnetic_order": "antiferromagnetic"}, "notes_on_the_results": {"notes": ["It isn't an altermagnet, since a translation takes one spin's atoms to the other's, which makes the two spins' bands the same at every k-point. None of the orders that were searched is one.", "The remaining notes are on the crystal's structure and ground state.", "Without a U, r²SCAN may turn an insulating nitride with moments into a metal: in our tests HSE06 opened a gap of over 0.3 eV in 12 of 40 such metals."]}}